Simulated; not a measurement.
{"formula": "SrRu4Sn6", "space_group": "I-42m", "property": "Mössbauer parameters", "of": {"nucleus": "119Sn"}, "method": {"name": "r²SCAN", "program": "dft", "known_error": "In our tests its isomer shifts missed 27 measured ones by 0.12 mm/s on average, and its splittings were typically a quarter off, and too large for tin(II)."}, "notes": ["The parameters are for atoms at rest. Velocities are for the γ ray of 23.87 keV. The splitting has the sign of eQVzz, for the excited level's tabulated quadrupole moment Q of −132 mb (Stone, IAEA, INDC(NDS)-0833, 2021). A site's number counts its element's sites in the structure's order.", "The isomer shift is against CaSnO₃ or SnO₂, from the density at the nucleus by a straight line that is fitted to the measured shifts of 27 sites. How well it ranks similar crystals hasn't been tested.", "Spin–orbit coupling is left out, which can move the gradients at and beside Sn. In our tests it moved some heavy elements' by next to nothing, and Bi's in Bi₂Se₃ by over half."], "structure": {"cell": {"a": 6.95, "c": 9.82}, "sites": [["Sr", "2a", 0, 0, 0], ["Ru", "8i", 0.163, 0.163, 0.4171], ["Sn", "4c", 0, 0.5, 0], ["Sn", "8i", 0.1822, 0.1822, 0.7052]], "relaxed_in": "r²SCAN", "starting_structure": "a calculated one, made by putting other elements into a structure from the Materials Project or the Crystallography Open Database and relaxing it with the learned potential PET-OMat"}, "values": {"sites": {"Sn1": {"isomer_shift_mm_per_s": 1.87, "quadrupole_splitting_mm_per_s": -1.73, "Vzz_1e21_V_per_m2": 19.1, "asymmetry": 0.78, "Vzz_axis": "along c"}, "Sn2": {"isomer_shift_mm_per_s": 1.98, "quadrupole_splitting_mm_per_s": 2.36, "Vzz_1e21_V_per_m2": -28.3, "asymmetry": 0.19, "Vzz_axis": "towards a neighbouring Ru"}}, "mean_isomer_shift_mm_per_s": 1.94}, "ground_state": {"method": "r²SCAN", "program": "dft", "energy_above_hull_meV_per_atom": 0, "magnetic_order": "none"}, "notes_on_the_results": {"notes": ["By Löwdin's projections, Sn1's valence shell holds 1.36 s and 2.57 p electrons, of which the p orbital along the axis of Vzz holds 0.72 electrons, and the two across it 0.93 each on average; Sn2's valence shell holds 1.39 s and 2.51 p electrons, of which the p orbital along the axis of Vzz holds 1.00 electrons, and the two across it 0.76 each on average. These counts move charge from anions to cations, so they compare only between sites with like neighbours, and to about 0.03 electron. In our tests such counts followed large changes of a gradient, but not always those of about 10%. In a few test crystals an s electron was worth about +3.6 mm/s of shift, and a p electron −0.4."]}, "run_times": {"this_property": ["r²SCAN single point with electric field gradients (11 atoms, 9×9×9 k-mesh): 17 s on 16 vCPUs (AMD EPYC).", "r²SCAN single point with electric field gradients (11 atoms, 7×7×7 k-mesh): 34 s on 4 vCPUs (AMD EPYC).", "r²SCAN single point (11 atoms, 7×7×7 k-mesh): 40 s on 4 vCPUs (AMD EPYC).", "Together these used 9.5 vCPU-minutes."]}}